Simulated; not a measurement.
{"formula": "Yb4O4Se3", "space_group": "C2/m", "property": "plasma frequency and Fermi velocity", "method": {"name": "r²SCAN", "program": "The DFT code and BoltzTraP2 26.3.1", "known_error": "In our tests on 28 metals, its plasma frequencies missed the measured ones by 13% in the median and were mostly too high, most of all in the magnets Fe and FeSn, at 1.7 and 2.6 times the measured."}, "notes": ["BoltzTraP2 interpolated the bands from 1514 irreducible k-points. The sums over the Fermi surface are at 300 K, without spin–orbit coupling. The plasma frequency is Drude's, unscreened. All electrons are taken to have one mean free path λ, which isn't calculated. Correlations that make electrons heavier are left out.", "These are the figures of the magnetic order that is given, and can change much with that order.", "The remaining notes are on the crystal's structure and ground state.", "r²SCAN binds trivalent Yb too weakly, by about 0.6 eV for each Yb atom beyond its usual error, and divalent YbCl₂ by 0.4, in our tests against measurement. It also puts Yb's filled 4f levels too high, which narrows the gap of a compound of divalent Yb or closes it.", "r²SCAN can give a metal moments that are too large, or that the real one lacks, and can choose the wrong order."], "caution": "Some of these results are doubtful; see the notes after them.", "structure": {"cell": {"a": 12.769, "b": 3.795, "c": 8.087, "beta": 96.47}, "sites": [["Yb", "4i", 0.326, 0, 0.883], ["Yb", "4i", 0.3354, 0, 0.3965], ["O", "4i", 0.2526, 0, 0.6232], ["O", "4i", 0.265, 0, 0.1302], ["Se", "2a", 0, 0, 0], ["Se", "4i", 0.0104, 0, 0.3338]], "relaxed_in": "r²SCAN", "starting_structure": "a guess, made by putting other elements into another crystal's structure, and relaxing or resizing it with learned potentials"}, "values": {"plasma_frequency_eV": 3.45, "rms_fermi_velocity_1e5_m_per_s": 2.42, "resistivity_times_mean_free_path_1e-16_ohm_m2": 24.7, "lowest_plasma_frequency_eV": 0.68, "highest_plasma_frequency_eV": 5.71, "resistivity_times_mean_free_path_along_best_axis_1e-16_ohm_m2": 11.3, "resistivity_times_mean_free_path_along_worst_axis_1e-16_ohm_m2": 149, "spin_polarisation_of_current_percent": 51}, "ground_state": {"method": "r²SCAN", "program": "dft", "energy_above_hull_meV_per_atom": 0, "magnetic_order": "ferromagnetic", "kind_of_order_is_decided_in_this_method": false}, "notes_on_the_results": {"notes": ["The plasma frequency is 5.71 eV along c, 1.66 along b and 0.68 normal to the bc plane, with a root mean square of 3.45.", "The resistivity times λ is 11.3 × 10⁻¹⁶ Ω m² along c, 38.1 along b and 149 normal to the bc plane, with a harmonic mean of 24.7.", "The mean plasma frequency is 3.00 eV for the majority spin and 1.70 eV for the minority spin, which add in squares. In these sums the two spins have 0.05 and 1.33 states per eV and atom, with root-mean-square velocities of 10.6 and 1.22 × 10⁵ m/s. With one relaxation time, the current's spin polarisation is 51%, in favour of the majority spin.", "Its free electrons move almost only along one direction. Such a metal often opens a gap by a Peierls distortion, which needs a larger cell or less symmetry than the relaxation allows.", "The remaining notes are on the crystal's structure and ground state.", "The crystal's relaxation began in space group Amm2 with 11 atoms in the primitive cell, and didn't keep that symmetry.", "The magnetic order is undecided, since the lowest states are too close to rank with confidence.", "With an open 4f shell on Yb, the crystal may really have a gap: in our tests r²SCAN left none in NaYbS₂, to which HSE06 gave 2.2 eV."]}, "run_times": {"this_property": ["r²SCAN single point with band energies, 9 runs (11 atoms, 462 k-points, spin-polarised): from 2.7 min (bands at 298 k-points) to 3.8 min (bands at 320 k-points) on 16 vCPUs, summing to 30 min.", "BoltzTraP2, band interpolation and Boltzmann transport, 3 runs (11 atoms, 8 bands): from 8 s (211 irreducible k-points) to 20 s (1,514 irreducible k-points) on 4 vCPUs (AMD EPYC), summing to 38 s.", "Together these used 8.1 vCPU-hours."]}}